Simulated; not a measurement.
{"title": "A matched pair for the selective deposition of Mo: MoCl₅, with Et₂S as the inhibitor, on TiN(100) and on SiO₂", "precursor": "MoCl₅ [molybdenum pentachloride]", "inhibitor": "Et₂S [diethyl sulfide]", "co-reactant": "H₂ [hydrogen]", "series": ["Selective deposition: each precursor, after Et₂S [diethyl sulfide], on two surfaces. The first is bare TiN(100), and the second is amorphous SiO₂ with 4.1 OH per nm²", "Selective deposition: MoCl₅ [molybdenum pentachloride], after each inhibitor, on two surfaces. The first is bare TiN(100), and the second is amorphous SiO₂ with 4.1 OH per nm²"], "method": "Plane-wave PAW DFT, on periodic slabs. Learned potentials quenched any glass and proposed the poses and paths, and r²SCAN+rVV10 refined the lowest, so it gives the structures, bond lengths and charges. The other functionals' energies are single points on those structures, with hybrids only where the slab has a gap. A lower pose or path may exist, and only a few sorts of first reaction were searched. On a layer those were up to three sorts at what is left of the surface, and one attack on the inhibitor.", "known_errors": "Such calculations failed our test of whether they predict a measured selectivity. A kinetic rule, which we fixed beforehand, turned their energies into a call of growth on one surface, on the other, or with no selectivity. It was right for 22 of 50 published cases (44%), where always saying “no selectivity” is right for 25. Of the 25 selective cases it got 6 and had 3 backwards, and it called 9 of the other 25 selective. Where all the functionals agreed it was right for 19 of 38. On 24 further cases it got 11, as does that same guess. This tests the slabs, the energies and that rule together, and says nothing of any one energy's accuracy. The simpler comparisons of rates that are given here weren't tested themselves, and neither they nor the methods' agreement should be read as a forecast of whether or where a film grows. Each surface is one small, ideal patch, which is taken to stay as it is. A rate is that of the most reactive site that was found, however scarce, so a face with few such sites can seem as reactive as one with many. Steps, grain boundaries, dirt, later reactions, the precursor's decomposition in the gas and the growth of nuclei are left out, so a ratio of first steps' rates isn't a film's selectivity. This method's transition states missed our check against measurements: r²SCAN+rVV10 put 18 of 19, mostly of small molecules on silicon and metals, lower against the gas than experiments do, and was off by 0.38 eV on average (76% of their mean size, or 3.7 decades in a rate at 250 °C), and rev-vdW-DF2 by 0.30 eV (59%). A second check judged r²SCAN+rVV10's mean errors by pass marks that we fixed beforehand. Its measurements are mostly of small molecules, and its desorptions mostly of weakly bound ones, near 200 K. The 55 free-energy barriers to desorption from metals were 22% off, mostly too high, which passes, but is no better than guessing one value for all (rev-vdW-DF2 was 30% off, mostly too low, and misses). Without Au and Ag r²SCAN+rVV10's error is 32%, which would miss. The 31 on bare oxides and graphite were 18% off, which passes (rev-vdW-DF2 was 29% off, and misses). The 20 prefactors of desorption were 1.5 decades off, mostly too high, which only just passes, but is no better than guessing one value for all. The 16 free-energy barriers to a first reaction on metals were 26% off, mostly too low, which misses (rev-vdW-DF2 was 26% off, mostly too low, and misses). The 14 free-energy barriers to a layer's decomposition on metals were 51% off, mostly too high, which misses, and is no better than guessing one value for all (rev-vdW-DF2 was 50% off, and misses). The worst was four times too high, in a perfect layer that left its fragments no free site, and 3 more layers gave no value. The 10 chances that a precursor reacts at a collision were 4.2 decades off, too high in 8, which misses, and is no better than guessing one value for all (rev-vdW-DF2 was 4.0 decades off, too high in 8, and misses). About half of those references are our estimates from the dose that saturates a face, whereas the calculation is for its best site. The 12 chances that H₂ or CH₄ reacts at a collision with a metal were 1.6 decades off, too high in 12, which passes (rev-vdW-DF2 was 1.0 decades off, too high in 10, and passes). The 43 full layers' densities were 27% off, which misses. On metals the outcome was right for 42 of 43 molecules that react on heating, and 18 of 27 that leave whole, which misses. Another 5 of its slowest cases hadn't ended. No rate was checked for a precursor of Mo, Ru or Hf, on a native oxide, or for any precursor on a layer. The SiO₂ slab isn't in its lowest form. The values here count from the slab as it was prepared, unless they say otherwise.", "definitions": "Energies are electronic ones, in eV, with no zero-point term. A binding energy, a top and a reaction energy count from the surface and the molecule apart, and are negative where they lie lower. A reaction's top is its highest saddle, or what stands in for one, and its products may lie higher still. Its barrier is that top above the whole molecule's bound state, as it's given. No barrier was searched between that state and the gas or a path's start, so the desorption barrier is taken as the binding's size. A reaction's values are those of the site where its path was followed, and its product may lie lower at another. A table of the fastest reaction's rates takes each method's own fastest at each temperature. But on a layer each reaction's way in from the gas was followed too, and gives the top where it's the harder step. A layer's loss counts from the intact layer, with any co-reactant apart. It's that of one of the better-held molecules, so a weaker one may go sooner, and the last ones later. A method that has no value for it is given r²SCAN+rVV10's in the fates. Those and the uptakes are a freshly dosed layer's, before any co-reactant. A star marks what is bound to the surface, and ·H a molecule or ligand that has taken up a hydrogen.", "rates": {"about": "Rates are by transition-state theory, from each named method's energies on r²SCAN+rVV10's structures, with a value for each temperature. The spread is the range of the methods' logarithms. rev-vdW-DF2 and optB88-vdW are close kin, so their agreement shows little. Gases are ideal, with their translation, rigid rotation, symmetry number and spin. Calculated vibrations are r²SCAN+rVV10's harmonic ones, of the whole molecule and of the surface's light atoms that it engages. A small imaginary one counts as real, and any under 50 cm⁻¹ is raised to that. Estimated vibrations come from a rule of ours, which turns a gas's rigid motions into soft vibrations and is fitted to calculated ones, so their prefactors are only typical ones. On 919 calculated states, most of them outside that fit, it misses the free energy's thermal part by 12% on average (about 13-fold in a rate at 280 °C), and by far more with bulky ligands, so it's shifted to match a like calculated state where there is one. Every site is taken to cover 0.2 nm², to match the calculated one, to ignore its neighbours and to trap each molecule that strikes it while it's empty. Desorption follows from that by detailed balance. “At once” marks a constant over kT/h, about 10¹³ s⁻¹, where this theory fails and no spread is given. A reaction's rate is how fast an unreacted site is converted for good, if that were its only reaction. A product can fall back until its by-product leaves, or until a further step uses it up, which is assumed to take a second. Only the time that a site spends unreacted is counted, so a rate can exceed that step's. A layer's group that leaves as a molecule counts as lost only once it's in the gas. An H atom that splits off an arriving molecule on a metal is assumed not to return. The rate includes the wait for a molecule, so it can't exceed the collisions, and methods that all reach that limit may still differ on the barrier. Tunnelling, other conformers and a weakly bound molecule's free gliding are left out, so the spread isn't the whole error. These are single steps on an ideal face, and not rates of growth.", "celsius": [250, 400, 550], "pressures_Pa": {"precursor": 10, "inhibitor": 100, "co-reactant": 100}}, "surfaces": {"TiN(100)": {"is": "bare TiN(100)", "work_function_eV": {"r²SCAN+rVV10": 2.79}}, "SiO₂": {"is": "amorphous SiO₂ with 4.1 OH per nm²", "note": "This is one patch of 1.5 nm² of one glass, whose sites differ from each other and from other patches'. It has strained small rings, and hollows about 5 Å deep.", "slab's_band_edges_from_the_vacuum_eV": {"r²SCAN+rVV10": {"highest_filled": -8.15, "lowest_empty": -1.93}, "HSE06-D3(BJ)": {"highest_filled": -9.09, "lowest_empty": -1.75}}}}, "precursor_on_the_clean_surfaces": {"TiN(100)": {"whole_molecule": {"held_by": "4 bonds between its Cl and the face's Ti and 1 bond between its Mo and the face's N", "shortest_distances_Å": {"its Cl to the face's Ti": 2.42, "its Mo to the face's N": 2.23}, "its_most_stretched_bond": "Mo–Cl, by 10%", "bader_charge_of_the_bound_molecule_e": -1.43, "binding_energy_eV": {"r²SCAN+rVV10": -6.57, "rev-vdW-DF2": -5.69, "optB88-vdW": -5.89, "spread": "0.88 eV (13%)"}, "vibrations": "calculated", "desorption": {"log10_prefactor_per_second_at_400_C": 18.9, "log10_rate_constant_per_second": {"r²SCAN+rVV10": [-43.1, -29.3, -20.5], "rev-vdW-DF2": [-34.6, -22.7, -15.1], "optB88-vdW": [-36.6, -24.2, -16.4], "spread": [8.5, 6.6, 5.4]}}}, "fastest_reaction_by_r²SCAN+rVV10_at_400_C": {"equation": "MoCl₅ → MoCl₄* + Cl*", "doubts": ["Some of these results are doubtful; see the notes after them."], "sort": "scission of its Mo–Cl bond", "lengths_at_its_top_Å": {"Mo–Cl, parting": 3.46}, "bader_charge_of_the_gas's_atoms_at_its_end_e": -1.78, "vibrations": "calculated", "log10_prefactor_per_second_at_400_C": 12.8, "notes_on_the_results": {"doubts": ["By r²SCAN+rVV10 at 400 °C its product mostly falls back, so its rate rests on the assumed further step, and would be higher if that is quicker."]}}}, "SiO₂": {"cell": "1.45 nm², 101 atoms before the gas, 1×1 k-points and 540 eV", "whole_molecule": {"held_by": "1 bond between its Mo and the face's O and 1 hydrogen bond between its Cl and the face's H", "shortest_distances_Å": {"its Mo to the face's O": 2.28, "its Cl to the face's H": 2.11}, "bader_charge_of_the_bound_molecule_e": -0.04, "binding_energy_eV": {"r²SCAN+rVV10": -1.08, "rev-vdW-DF2": -0.9, "optB88-vdW": -1.18, "HSE06-D3(BJ)": -1.15, "spread": "0.28 eV (26%)"}, "vibrations": "calculated", "desorption": {"log10_prefactor_per_second_at_400_C": 17.6, "log10_rate_constant_per_second": {"r²SCAN+rVV10": [8.3, 10.4, 11.7], "rev-vdW-DF2": [10.0, 11.7, 12.8], "optB88-vdW": [7.4, 9.7, 11.1], "HSE06-D3(BJ)": [7.6, 9.9, 11.3], "spread": [2.6, 2.0]}}}, "fastest_reaction_by_r²SCAN+rVV10_at_400_C": {"equation": "O–H* + MoCl₅ → O–MoCl₄* + HCl", "doubts": ["Some of these results are doubtful; see the notes after them."], "sort": "exchange of its Cl with the face's O–H", "lengths_at_its_top_Å": {"O–H, parting": 1.83, "H–Cl, forming": 1.31, "Mo–O, forming": 1.96}, "reaction_energy_with_the_by_product_in_the_gas_eV": {"r²SCAN+rVV10": -0.2, "rev-vdW-DF2": -0.15, "optB88-vdW": -0.4, "HSE06-D3(BJ)": -0.35, "spread": "0.25 eV (125%)"}, "the_same_with_the_product_settled_to_a_lower_form_which_the_rates_do_not_use_eV": {"r²SCAN+rVV10": -0.67, "rev-vdW-DF2": -0.5, "optB88-vdW": -0.65, "HSE06-D3(BJ)": -0.72, "spread": "0.22 eV (33%)"}, "desorption_barrier_of_the_by_product_eV": {"r²SCAN+rVV10": 0.34, "rev-vdW-DF2": 0.31, "optB88-vdW": 0.4, "HSE06-D3(BJ)": 0.37, "spread": "0.09 eV (26%)"}, "vibrations": "calculated", "log10_prefactor_per_second_at_400_C": 13.3, "notes_on_the_results": {"doubts": ["Another proposed path, which might be lower, came to nothing in DFT."]}}, "other_reactions": [{"equation": "MoCl₅ → MoCl₄* + Cl*", "no_result": "DFT followed it, but its top, its product or its rate was unsound, so its values are left out. As calculated it wasn't clearly faster than those that are given, though it might be."}]}}, "inhibitor_on_the_clean_surfaces": {"TiN(100)": {"whole_molecule": {"held_by": "1 bond between its S and the face's Ti", "shortest_distances_Å": {"its S to the face's Ti": 2.68}, "bader_charge_of_the_bound_molecule_e": -0.03, "binding_energy_eV": {"r²SCAN+rVV10": -1.07, "rev-vdW-DF2": -0.94, "optB88-vdW": -1.06, "spread": "0.13 eV (12%)"}, "vibrations": "calculated", "desorption": {"log10_prefactor_per_second_at_400_C": 16.5, "log10_rate_constant_per_second": {"r²SCAN+rVV10": [7.4, 9.5, 10.7], "rev-vdW-DF2": [8.7, 10.4, 11.5], "optB88-vdW": [7.5, 9.5, 10.8], "spread": [0.9, 0.8]}}}, "fastest_reaction_by_r²SCAN+rVV10_at_400_C": {"equation": "Et₂S → C₂H₅S* + C₂H₅*", "doubts": ["Some of these results are doubtful; see the notes after them."], "sort": "scission of its C–S bond", "lengths_at_its_top_Å": {"C–S, parting": 2.55}, "bader_charge_of_the_gas's_atoms_at_its_end_e": -1.12, "vibrations": "calculated", "log10_prefactor_per_second_at_400_C": 14.4, "notes_on_the_results": {"doubts": ["By r²SCAN+rVV10 at 400 °C its product mostly falls back, so its rate rests on the assumed further step, and would be higher if that is quicker, as when its parts move apart on the metal or one of them desorbs.", "Its reaction energy is that of a lower form of the product, to which no way was calculated."]}}, "other_reactions": [{"equation": "Et₂S → C₄H₉S* + H*, by C–H scission, with the H going to the face's N", "notes_on_the_results": {"doubts": ["At 400 °C its product mostly falls back."]}}, {"equation": "Et₂S → C₄H₉S* + H*, by C–H scission, on the face's metal atoms"}]}, "SiO₂": {"cell": "1.45 nm², 101 atoms before the gas, 1×1 k-points and 540 eV", "whole_molecule": {"held_by": "2 hydrogen bonds between its S and the face's H", "shortest_distances_Å": {"its S to the face's H": 2.28}, "bader_charge_of_the_bound_molecule_e": 0.1, "binding_energy_eV": {"r²SCAN+rVV10": -0.97, "rev-vdW-DF2": -0.97, "optB88-vdW": -1.18, "ωB97M-V": -0.96}, "vibrations": "calculated", "desorption": {"log10_prefactor_per_second_at_400_C": 15.8, "log10_rate_constant_per_second": {"r²SCAN+rVV10": [7.8, 9.6, 10.7], "rev-vdW-DF2": [7.8, 9.6, 10.7], "optB88-vdW": [5.9, 8.1, 9.5], "HSE06-D3(BJ)": [6.6, 8.7, 10.0], "ωB97M-V": [7.9, 9.7, 10.8], "spread": [2.0, 1.6]}}}, "reactions": "None was found, of the sorts that are searched."}}, "inhibitor_layers": {"TiN(100)": {"form": "a layer of C₂H₅S and C₂H₅ from Et₂S, held by S–Ti bonds (Et₂S → C₂H₅S* + C₂H₅*)", "doubts": ["Some of these results are doubtful; see the notes after them."], "molecules_in_the_cell": 4, "molecules_per_nm2": 2.2, "height_Å": 4.5, "bonds_to_the_face_of_its_largest_fragment": {"S–Ti": {"for_each_molecule": 1.5, "mean_Å": 2.55}}, "share_of_the_face_hidden_from_above": 0.86, "widest_opening_from_above_Å": 1.8, "widest_opening_with_one_missing_Å": 4.2, "energy_of_adding_the_first_eV": {"r²SCAN+rVV10": -1.61, "rev-vdW-DF2": -1.19, "optB88-vdW": -1.43, "spread": "0.42 eV (26%)"}, "loss_by_heat": {"equation": "C₂H₅S* → C₂H₅* + S*", "doubts": ["Some of these results are doubtful; see the notes after them."], "vibrations": "calculated and estimated", "log10_rate_of_crossing_its_top_per_molecule_per_second": {"r²SCAN+rVV10": [-1.5, 1.9, 4.0], "rev-vdW-DF2": [-2.5, 3.4], "optB88-vdW": [-1.6, 1.8, 3.9]}, "notes_on_the_results": {"doubts": ["By r²SCAN+rVV10 at 400 °C its product mostly falls back, so its rate of crossing is an upper limit on its decomposing by this path.", "In C₂H₅S* → C₂H₅* + S* nothing was followed to the gas. Its products lie where the path ended, which may be far above their lowest places. So the molecule may decompose nearly as fast as it crosses that top."]}}, "loss_by_H₂": {"equation": "C₂H₅S* + H₂ → C₂H₆S + H*", "note": "In r²SCAN+rVV10 its top is crossed far faster than this, and the rate is set by the escape of what leaves.", "reaction_energy_with_the_by_product_adsorbed_eV": {"r²SCAN+rVV10": 0.4, "rev-vdW-DF2": 0.49, "optB88-vdW": 0.48, "spread": "0.09 eV (22%)"}, "reaction_energy_with_the_by_product_in_the_gas_eV": {"r²SCAN+rVV10": 1.62, "rev-vdW-DF2": 1.6, "optB88-vdW": 1.73, "spread": "0.13 eV (8%)"}, "vibrations": "calculated", "log10_rate_per_molecule_per_second": {"r²SCAN+rVV10": [-7.1, -3.7, -1.6], "rev-vdW-DF2": [-6.9, -3.6, -1.5], "optB88-vdW": [-8.2, -4.6, -2.3], "spread": [1.0, 0.8]}}, "notes_on_the_results": {"doubts": ["The program warned of the cell with 5 molecules (density in vacuum)."]}}, "SiO₂": {"no_layer": "No layer was built, since by r²SCAN+rVV10 the whole molecule leaves within a second even at 100 °C, and no reaction that was found would leave a lasting product within an hour at 1 kPa and up to 400 °C."}}, "precursor_on_a_full_layer": {"TiN(100)": {"note": "These take the layer as given, though r²SCAN+rVV10 doesn't show it to stay at 400 or 550 °C.", "cell": "1.78 nm², with 220 atoms in the slab and its layer, 2×2 k-points and a cutoff of 510 eV", "not_searched": ["The products of scission of its Mo–Cl bond didn't keep their bonds as DFT relaxed them."], "whole_molecule": {"held_by": "bonding of its Cl to the face's Ti and bonding of its Mo to an inhibitor's S", "shortest_distances_Å": {"its Mo to an inhibitor's S": 2.52, "its Cl to the face's Ti": 2.42}, "height_of_its_Mo_above_the_undisturbed_layer's_highest_heavy_atom_Å": -0.3, "bader_charge_of_the_bound_molecule_e": -1.14, "binding_energy_eV": {"r²SCAN+rVV10": -3.63, "rev-vdW-DF2": -2.94, "optB88-vdW": -3.25, "spread": "0.69 eV (19%)"}, "vibrations": "estimated", "desorption": {"log10_prefactor_per_second_at_400_C": 19.3, "log10_rate_constant_per_second": {"r²SCAN+rVV10": [-14.8, -7.2, -2.4], "rev-vdW-DF2": [-8.3, -2.1, 1.8], "optB88-vdW": [-11.2, -4.4, -0.1], "spread": [6.5, 5.1, 4.2]}}}}}, "comparison": {"about": "These are calculated steps on ideal slabs, and no forecast of whether or where a film grows, even where the methods agree. A rule that we built on such steps called 22 of 50 published cases of selective deposition rightly (44%), where always saying “no selectivity” gets 25. What follows comes from the same states as the rates above. The precursor's uptake is how often an empty site gains it for at least a second. Where the bound molecule stays that long, every collision is assumed to count, less any that a calculated saddle before that state turns back. Otherwise it's the collisions times the chance of its likeliest reaction that leaves its central atom there. It has a range where a product can fall back or carry that atom off, or where the whole molecule, if it ignored its neighbours, would fill most sites but leaves within a second, as the further step that uses that state up takes a second or no time. Where r²SCAN+rVV10 has a by-product leave within that second, its calculated exit is the further step, and gives no range. By our own criterion the inhibitor stays where a lone molecule takes the layer's form within 100 s at 100 Pa, and then can't return to the gas within a second. A form that loses an H to a metal, or an acidic one to a bare metallic nitride's N or a metal's adsorbed O (whose hop to the metal is assumed), stays instead unless it's over 0.2 eV uphill in free energy, with that H adsorbed or gone as H₂ at 0.1 Pa, and always where we lack the H's energy. The layer is then taken to be complete, unless heat removes one of its molecules, or takes one over the top of a scission on a metal (other than a β hydrogen's), within a second, which may only thin it, and the precursor then has no rate. Nor has it where a form that wouldn't last crosses such a top, or loses one of two fragments other than H, sooner than it returns to the gas. Otherwise, where no form stays the surface is taken to be clean, though a few molecules may still break there, and where only another form does, whose layer wasn't calculated, the precursor has no rate. A layer is full by our own cut-off on what a further molecule gains, and a missing molecule's site is as it was before the inhibitor came. Further bonds, cross-links and reactions of a molecule's leftover ligands are left out, and only a few sorts of loss were searched. A form that has given off a by-product is assumed not to return, though on a hydroxylated oxide it might, by taking a neighbouring OH's proton.", "the_inhibitor's_fate": {"TiN(100)": {"r²SCAN+rVV10": ["stays", "stays in another form", "stays in another form"], "rev-vdW-DF2": ["stays but may not fill its layer", "doesn't stay but may leave fragments", "stays in another form"], "optB88-vdW": ["stays", "stays in another form", "stays in another form"]}, "SiO₂": {"r²SCAN+rVV10": ["doesn't stay", "doesn't stay", "doesn't stay"], "rev-vdW-DF2": ["doesn't stay", "doesn't stay", "doesn't stay"], "optB88-vdW": ["doesn't stay", "doesn't stay", "doesn't stay"], "HSE06-D3(BJ)": ["doesn't stay", "doesn't stay", "doesn't stay"], "ωB97M-V": ["doesn't stay", "doesn't stay", "doesn't stay"]}}, "log10_of_the_precursor's_uptake_on_TiN(100)_over_that_on_SiO₂": {"without the inhibitor": {"r²SCAN+rVV10": [1.0, 1.8, 2.2], "rev-vdW-DF2": [2.0, 2.5, 2.8], "optB88-vdW": [0.0, 0.4, 1.0], "spread": [2.0, 2.1, 1.8]}}, "at_400_C": {"the inhibitor": "By r²SCAN+rVV10, on TiN(100) the inhibitor stays in another form, and on SiO₂ it doesn't stay. By rev-vdW-DF2, on TiN(100) it doesn't stay but may leave fragments.", "without the inhibitor": "By r²SCAN+rVV10, on TiN(100) the precursor binds by 6.6 eV and stays, and is assumed to be taken up at every collision, which is an upper limit, as any barrier on its way in is left out. On SiO₂ the precursor is taken up by reacting (O–H* + MoCl₅ → O–MoCl₄* + HCl), at about 10^2 s⁻¹. On SiO₂ that reaction may have an easier way than the one that is given, so the rate may be too low. Its calculated uptake is at least tenfold faster on TiN(100) by r²SCAN+rVV10 and rev-vdW-DF2, but within tenfold on the two by optB88-vdW. It's over 1 s⁻¹ on both by all 3 methods."}}, "run_times": {"about": "Measured hours of all the calculations that this pair draws on, most of which other records share. A card is a GPU.", "programs": ["dft", "dft", "PET-MAD-S 1.6.0", "dft-python", "simple-dftd3 1.7"], "r²SCAN+rVV10": {"core_hours": 1937.04}, "rev-vdW-DF2": {"core_hours": 133.5}, "optB88-vdW": {"core_hours": 143.46}, "HSE06-D3(BJ)": {"core_hours": 1.49, "card_hours": 0.06}, "ωB97M-V": {"core_hours": 0.26, "card_hours": 0.02}, "searches, and other runs": {"core_hours": 590.1, "card_hours": 0.11}}}